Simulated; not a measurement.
{"material": "amorphous W₄₆Ta₂₉N₁₅Co₁₀", "nominal_atomic_percent": {"Co": 10.0, "N": 15.0, "Ta": 29.0, "W": 46.0}, "how_its_cells_were_made": "The learned potential PET-OMat-S 1.0 cooled 6 melts of about 100 atoms (starting temperature 4500 K) at 98 to 99 K/ps, with its pressure corrected to DFT's, to 45% of their starting temperature, and then to 300 K in a few ps. VASP, in r²SCAN at one k-point, with collinear spin from a ferromagnetic start, then relaxed each glass's atoms and volume at 0 K. Springs keep nitrogen atoms from pairing while a cell is hot, so a real melt might lose that nitrogen as gas. So fast a quench leaves more disorder than a real glass has, and the composition may really crystallise or unmix.", "cell": "Number 5 of 5. One cell's values scatter about the glass's.", "atoms_in_the_cell": {"Co": 10, "N": 15, "Ta": 29, "W": 46}, "structure": {"method": "A learned potential's quench, relaxed in r²SCAN by VASP.", "cubic_cell_side_angstrom": 11.383, "positions_angstrom": {"Co": [[0.15, 3.45, 5.64], [1.69, 7.75, 6.69], [7.69, 6.16, 6.44], [9.82, 10.71, 9.18], [9.13, 10.1, 0.47], [10.51, 10.93, 4.92], [3.08, 11.0, 5.26], [3.1, 0.2, 7.61], [7.83, 3.68, 11.02], [4.85, 1.64, 1.34]], "N": [[6.05, 3.17, 0.6], [8.9, 6.4, 9.5], [1.66, 0.57, 10.92], [10.78, 5.74, 7.66], [1.31, 1.46, 2.62], [6.98, 0.85, 8.86], [3.23, 10.56, 3.32], [3.05, 5.12, 11.08], [3.01, 3.57, 3.2], [8.79, 9.51, 7.65], [9.1, 1.55, 2.37], [3.03, 6.68, 7.61], [9.13, 7.39, 1.93], [0.04, 8.58, 7.16], [1.01, 7.22, 10.7]], "Ta": [[6.35, 5.01, 1.44], [0.44, 8.73, 9.23], [0.27, 1.07, 9.39], [5.66, 6.57, 3.53], [5.69, 10.61, 5.96], [3.77, 8.81, 7.53], [2.59, 10.4, 9.78], [7.12, 8.12, 1.19], [11.02, 8.26, 5.12], [1.19, 9.99, 3.4], [2.63, 0.22, 1.44], [10.77, 3.64, 8.06], [9.72, 2.41, 4.3], [2.73, 6.58, 9.61], [1.11, 5.43, 0.67], [9.08, 5.88, 0.4], [5.22, 11.07, 8.66], [4.99, 0.36, 3.45], [5.38, 6.31, 8.14], [9.34, 1.15, 0.19], [3.26, 3.54, 1.13], [3.51, 8.67, 4.58], [7.9, 4.76, 8.68], [1.22, 1.26, 4.74], [4.96, 4.28, 10.31], [3.17, 5.7, 3.09], [1.05, 10.43, 6.85], [9.99, 5.48, 5.77], [7.21, 2.23, 2.24]], "W": [[6.85, 8.72, 8.13], [8.15, 11.37, 4.04], [6.0, 2.5, 8.04], [6.98, 10.91, 1.53], [7.41, 10.53, 10.19], [4.86, 10.76, 0.07], [1.79, 3.79, 9.7], [9.64, 7.57, 7.65], [6.39, 1.62, 10.74], [10.41, 3.57, 10.64], [6.48, 9.29, 3.64], [2.21, 8.65, 0.38], [9.63, 9.34, 2.79], [10.84, 0.54, 2.45], [1.34, 7.6, 2.61], [6.79, 1.93, 5.13], [0.85, 2.21, 0.59], [8.8, 1.93, 9.04], [9.87, 3.57, 1.8], [8.06, 11.36, 7.27], [10.82, 7.97, 0.66], [4.85, 8.44, 10.24], [2.72, 3.7, 5.28], [8.41, 9.14, 5.61], [4.26, 1.71, 6.07], [10.98, 6.03, 9.68], [7.75, 4.49, 3.98], [4.31, 9.08, 2.03], [4.23, 6.65, 0.76], [5.81, 4.45, 5.96], [3.73, 6.19, 5.8], [8.24, 7.04, 3.81], [1.07, 5.91, 4.71], [0.16, 10.54, 0.29], [1.4, 5.31, 7.33], [3.4, 1.67, 10.23], [3.86, 3.96, 7.81], [8.45, 3.26, 6.55], [6.87, 6.59, 10.38], [10.47, 5.91, 2.88], [5.97, 7.76, 5.82], [4.99, 3.44, 3.67], [1.71, 2.26, 7.4], [0.95, 3.56, 3.02], [9.09, 8.36, 10.1], [10.53, 1.15, 6.78]]}}, "density": {"method": "The volume that VASP's r²SCAN gave after the learned potential's quench.", "known_error": "Against 31 measured amorphous metals it was 3% high on average, and its root-mean-square error in a change was 9%.", "g_per_cm3": 16.3}}